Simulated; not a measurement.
{"formula": "ErRh4B4", "space_group": "I4_1/acd", "property": "orbital make-up of the electronic states", "method": {"name": "r²SCAN, with Löwdin's projections of the states", "program": "our DFT code", "known_error": "In our tests on 61 crystals, our DFT code and VASP agreed within 0.05 eV on a centre and 1 point on a share nine times in ten, but another choice of orbitals often changes a share by 10 to 60% of itself, and typically moves a centre by 0.1 eV, or by 0.3 for an early metal's d and 0.7 for a metal's p."}, "notes": ["Our DFT code projects the states on free atoms' orbitals, made orthogonal by Löwdin's method, and our own script averages over energy, so counts and shares are approximate.", "A shell's centre is the mean energy of the middle 80% of its filled states, over all its element's atoms, and its marks are the means around their 10% and 90% points. Its count includes its share of the bonds, so a formally empty shell has one too.", "Energies are from the Fermi level, and states are counted down to −12 eV, or −17 for Er 5d and B 2p. A shell may have gaps between its marks, so its centre is a mean and needn't be a level. Weight in a distant band can pull a mark far out, and the centre too.", "Densities of states are of both spins, and are converged to about 5%, except beside narrow peaks and in dips. Those at the Fermi level are averaged over about 0.1 eV, so beside a steep edge they take in its tail.", "The rest of the states lies in shells that aren't named, such as most elements' outer s, or in no orbital, as between the atoms. Most metals' empty p shells aren't projected on, so their neighbours' counts and shares take in part of that weight.", "The d shell of Er is wide enough to take in part of the neighbours' states, so its weight in the filled states and at the Fermi level can be too high.", "The remaining notes are on the crystal's structure and ground state.", "A real form can lie above another if it is made at high pressure or temperature. DFT can also misrank two forms, as r²SCAN puts rutile above anatase, and hcp Co above bcc.", "Er is calculated as trivalent, with its 4f electrons held in the core, so their moment and levels are left out. Its PAW file is pslibrary's, regenerated with an added f projector that was set by agreement with VASP."], "caution": "The crystal's structure or ground state is in some doubt; see the notes after the results.", "structure": {"origin_choice": 2, "cell": {"a": 7.481, "c": 14.802}, "sites": [["Er", "8b", 0, 0.25, 0.125], ["Rh", "32g", 0.1161, 0.0969, 0.4385], ["B", "32g", 0.1395, 0.0802, 0.2932]], "relaxed_in": "r²SCAN", "starting_structure": "a measured one from the Crystallography Open Database"}, "values": {"filled_shells": {"Er 5d": {"electrons_per_atom": 2.0, "centre_eV": -3.78, "lower_mark_eV": -8.9, "upper_mark_eV": -0.7}, "Rh 4d": {"electrons_per_atom": 8.1, "centre_eV": -3.74, "lower_mark_eV": -6.6, "upper_mark_eV": -1.4}, "B 2p": {"electrons_per_atom": 2.4, "centre_eV": -4.99, "lower_mark_eV": -8.2, "upper_mark_eV": -1.5}}, "states_at_the_fermi_level_per_eV_per_atom": 0.52, "mean_states_per_eV_per_atom_in_ranges_from_the_fermi_level": {"−1.5 to 0 eV": 0.34, "−0.3 to 0 eV": 0.47, "0 to 0.3 eV": 0.5, "0 to 1.5 eV": 0.43}, "shares_at_the_fermi_level_percent": {"Rh 4d": 60, "B 2p": 25, "Er 5d": 9, "the rest": 7}, "states_at_the_fermi_level_per_eV_per_atom_of_its_element": {"Er 5d": 0.41, "Rh 4d": 0.7, "B 2p": 0.29}}, "ground_state": {"method": "r²SCAN", "program": "our DFT code", "energy_above_hull_meV_per_atom": 21, "magnetic_order_without_4f_moments": "none"}, "notes_on_the_results": {"notes": ["Within 1.5 eV of the Fermi level the density of states, per eV and atom and averaged over about 0.1 eV, is highest (0.77) at the lower end of that range. Within 1.5 eV of the Fermi level it is lowest (0.071) at −1.00 eV.", "The remaining notes are on the crystal's structure and ground state.", "Another structure of this formula, one from the Materials Project in space group Ccce, lies 6 meV per atom below the crystal."]}, "run_times": {"this_property": ["Our DFT code, r²SCAN single point with density of states (36 atoms, 6×6×6 k-mesh, 10×10×10 k-mesh for the density of states): 2.4 min on 16 vCPUs (Intel Xeon)."]}}